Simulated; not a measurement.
{"film": "RuSi", "face": "CsCl-type RuSi(110)", "precursor": "Ru(CO)5", "co_reactants": ["SiCl4", "H2"], "about": "A calculated cycle of thermal atomic layer deposition (ALD), in growth on one face of the film itself, so it says nothing of nucleation on another material. Its values are calculated, and use a measurement only where they say so. The precursor and the process may never have been tried, and volatility wasn't calculated. * marks an adsorbed species, (g) a gas and (s) a solid. Formulas show which atoms are joined, and no multiple bonds.", "caveat": "In rev-vdW-DF2's tests of this slab with Cl, CO and an adatom, a finer k-mesh than the energies' moved an energy of adsorption by up to 0.03 eV (1.5%), a wider cell (where the site was the same) by 0.02 eV (1.1%), and more held layers by 0.04 eV (2.2%), where the percentages are of those energies' mean size. The film is taken to be this form of the crystal, though it may grow in another, or be amorphous.", "series": ["Thermal ALD on CsCl-type RuSi(110) with SiCl4 and then H2, in which the metal's precursor changes", "Thermal ALD on CsCl-type RuSi(110) from Ru(CO)5, in which the co-reactant changes", "Thermal ALD from Ru(CO)5 and SiCl4 and then H2, in which the film or its face changes"], "conditions": "Ru(CO)5 at 10 Pa for 2 s, then SiCl4 at 100 Pa for 10 s, then H2 at 100 Pa for 10 s, each followed by 5 s in vacuum.", "method": {"slab": "The slab was cut from the crystal at rev-vdW-DF2's lattice (a = 2.931 Å), and is 6.3 Å thick, with its lowest 50% of atoms held and Ru and Si outermost. In rev-vdW-DF2 it had the lowest surface energy of 8 endings of 5 low-index faces that aren't polar, each in its smallest cell, at chemical potentials midway between those of the film's equilibria with its two neighbouring solids.", "dft": "Plane-wave PAW DFT in our DFT code. Each adsorbed fragment and each step was calculated alone on a slab about 11 to 14 Å wide. Learned potentials proposed poses and paths, and rev-vdW-DF2 gave the structures and the adsorbates' harmonic vibrations. r²SCAN+rVV10, optB88-vdW and RPBE are single points on those. optB88-vdW is close kin to rev-vdW-DF2, so their agreement shows little. RPBE has no dispersion, and can leave a molecule unbound on those structures, which acts as a false barrier to its landing, so its kinetics means little for bulky precursors.", "network": "The steps were listed by rule: the loss of each ligand, the scissions of small fragments, chosen transfers of H and of ligands, and the ways to volatile products. A step outside that list may be faster. A metal complex or silane that any of our cycles doses is taken only in the pose in which it lands, even where a step makes it on the face. Some have a form that is lower by 0.2 to about 2 eV, so such a step can be far too slow. No step here joins C* to C2*, which can matter. ", "rates": "Harmonic transition-state theory, on the adsorbates' own modes less a saddle's lowest, with those under 50 cm⁻¹ raised to that, and ideal gases with their full entropy. There's no tunnelling, and equivalent paths count once. Diffusion and a molecule's landing in its adsorbed state are assumed to have no barrier. An atom joins or leaves a solid, with no barrier, as a bare adatom. On a flat face a lone one usually lies well above the solid, so the last ligand may leave more easily at a real step or island. A metal atom can also do so with one of the face's O, as at a kink, and in a further run with one halogen. Either can give etching, which may or may not be real. Where DFT's layers of a compound film's own elements, or of Al or Zn, gather into islands, atoms also pass straight between those and the solids, which can speed etching as well as growth, though a step's values are a lone adatom's. Other atoms first have to leave theirs.", "simulation": "Our own mean-field rate equations, with 15 sites a nm² and nothing fitted to measurements, ran from the clean face for up to 100 cycles. Residues can go on building up for thousands, so even a growth that isn't marked as still changing may later fall, or stop. By-products never return, one with a metal, Si or B but no C or H leaves no faster than its vapour pressure in that functional allows (where it isn't also a reactant, and the calculated solids and 100 Pa of O2 can make it up; RPBE's is often many powers of ten above the others', and can give false etching), and the face keeps its structure. In a cycle, residues stay on top and block the face, and a solid that their chemical potentials favour is only noted. The precursor was also run by itself, on the steps that all its cycles on this face share, and once more with its metal's carbides, nitrides, oxides and phosphides free to grow and one atomic layer of the film within reach. Any carbon of its own can also become graphite, with no barrier, in a third such run, and in no other. In those three its own O, and its N except on a nitride, are crowded as its other fragments are. No other solid has a surface of its own, so the model can miss the growth of an oxide that ends a real window. The cycles ended sooner only where they repeated exactly, or were very slow to integrate. Any others are marked as still changing if their deposit varied by over 5% plus 0.005 atoms a nm² in the last 30, unless they swing. A swing's mean can depend on the time steps. The metal and each calculated compound of the film's two elements can grow, with no barrier to nucleation or to mixing, though a bare metal atom reaches a compound only through its pure solid, and one atomic layer of the earlier film can react in each cycle, or in the whole of a reactant's run by itself. Many windows rest on that depth. Si or B that nothing takes up stays adsorbed, so its dose limits itself by assumption. Bare foreign adatoms that are under 1e-20 a site name no solid, unless the face also holds islands of them, or bare carbon chains. A gas whose solids weren't calculated is assumed to have another halide's vapour pressure: RuCl3 takes RuI3's. In rev-vdW-DF2 at 300 °C, 37 pairs of one metal's like chlorides, bromides and iodides, of which at least one was under 100 Pa, differed by a mean 0.8 powers of ten (6% of the free energy of vaporisation), and Mo's and Rh's fluorides by up to 4.", "crowding": "A fragment's binding weakens as in DFT's layers of it, or of one with the same two or more atoms other than H, and steeply beyond the densest, which a small cell can make too sharp for a large ligand. Any other, and NH3, is raised by the layer's spreading pressure times its van der Waals footprint, and if it's volatile by at most its binding. Any attraction in DFT's layers is left out, unless single atoms gather into islands. A gas with a calculated vapour pressure counts as volatile above 1e-4 Pa, a sharp switch that can itself start or stop the growth. Only this cycle's own layers lend their curves, so another cycle on this face may crowd the same fragment differently. A molecule that may lie on top of the layer takes almost no room, so one that evaporates slowly can pile up past a layer. A metal complex's saddle is raised as its reactants are, and any other by the mean of its two sides. There are no hydrogen bonds between unlike species, so NH3 and H2O are hindered too much. In 5678 of our rev-vdW-DF2 calculations of a fragment or a saddle in a layer of another, made after this rule was chosen, the mean rise was 0.52 eV, and 0.80 eV by this rule, whose mean error was 0.50 eV (77% of the rises' mean size). 40% of those layers were of O, CO, Cl or F, and 75% on pure metals. A full layer can jam, since a step's products need their whole size in it, which can give a false lack of growth. Growth can be very sensitive to those sizes: making one residue 7% smaller cut one cycle's a hundredfold, and giving fragments that differ only in H their own sizes, in place of one, moved some onsets by over 200 K, in several functionals alike. The model also assumes that H crowds only H, that bare metal atoms crowd only each other, that a co-reactant's own O, N, halogen, Si, B, Al or Zn species crowd only each other (but for O beside a halide or oxide precursor), and that all the rest crowd each other. In DFT's layers those groups do crowd each other. The assumption stands in for a real layer's defects and for reactions on top of it, so the groups' amounts can add up to more than a real face holds. One further run has a single group."}, "checks_against_measurements": ["This model missed our pass mark against published processes (70% of each outcome right, and temperatures within 50 K, better than guessing their median and 75% in order). So did an earlier version, whose cases guided its changes. It ran at its own doses, on flat faces, and is fitted to no case, but wasn't built blind to any. Growth counted, self-limited or not, at any temperature that the paper tried, unless one foreign solid stayed favoured. The figures are rev-vdW-DF2's. Its new cases are too few for a pass. Of 6 processes that grew the metal, it grew it in 3, but all of those are just old cases with one more dose. In 6 that grew an oxide or a nitride, it grew no metal, but nothing else either. For 7 precursors, its temperatures of decomposition were a mean 219 K from the published ones (42% of the absolute temperature; +162 K with its sign), or 120 K (23%; +40 K) if their carbon can become graphite, against 85 K for guessing their median. Many of the published ones are only upper bounds, and one is disputed. On the old cases, which are no test of the changes, it grew the metal in 19 of the 24 that did (RPBE in 4, and rev-vdW-DF2 in 2 if every adsorbate crowds every other), and wrongly in 3 of the 11 that didn't. It was off by 78 K (16%; +58 K) in 18 lowest reported temperatures of growth, against 47 K for guessing, and by 267 K (50%; +255 K) in 8 of decomposition, or 126 K (24%; +37 K) with graphite, against 86 K. Temperatures outside 50 to 650 °C count as those ends, and without graphite 9 of the 15 precursors didn't decompose below 650 °C. Most of the processes that grew the metal burn the ligands of Ru, Rh or Ir, and none confirms the model's growth from a chloride, or of a silicide or an aluminide.", "Against the tabulated enthalpies of 26 whole reactions of 12 precursors (halides, carbonyls and RuO₄), for each molecule of precursor, the mean absolute error was 1.57 eV (47% of the mean size) in rev-vdW-DF2, 1.59 (47%) in r²SCAN+rVV10, 1.94 (57%) in optB88-vdW and 1.76 (52%) in RPBE. Every one was too far uphill in every method, so the methods' spread doesn't show this error. VASP repeated three of them in all but RPBE, and was a further 0.05 to 0.36 eV uphill (2% to 13% of the error). In rev-vdW-DF2, 93 differences between them of over 0.3 eV (5.1 on average) were 15% off, and 95% had the right sign. So rev-vdW-DF2 missed our pass mark (0.5 eV and 15%). For 3 that burn two precursors' ligands, the mean absolute error was 5.53 eV (8.9% of the mean size) in rev-vdW-DF2, 4.46 (7.1%) in r²SCAN+rVV10, 5.67 (9.1%) in optB88-vdW and 4.88 (7.8%) in RPBE. So rev-vdW-DF2 missed our pass mark (the same).", "Against 15 barriers of small molecules on Ru, Rh, Ir and NiAl, derived from measurements (three are those of functionals that match molecular beams, one of them RPBE), the mean absolute error was 0.41 eV (46% of the mean size) in rev-vdW-DF2, 0.50 (55%) in r²SCAN+rVV10, 0.35 (39%) in optB88-vdW and 0.16 (18%) in RPBE. On average rev-vdW-DF2 put the 7 from the gas 0.56 eV (77%) too low, the 5 splittings on the surface 0.29 eV (31%) too low and the 3 recombinations 0.28 eV (22%) too high. In rev-vdW-DF2, 29 differences between them of over 0.2 eV (0.87 on average) were 58% off, and 86% had the right sign. So rev-vdW-DF2 missed our pass mark (0.2 eV and 25%, with differences under 50% off and 85% right in sign). RPBE met it. Trends between faces are barely tested. No measured case had a halogen, a precursor or a large ligand, or was on Mo or a silicide.", "Against 9 binding energies of H, O and small molecules on Ru, Rh and Ir, derived from measurements, the mean absolute error was 0.33 eV (29% of the mean size) in rev-vdW-DF2, 0.49 (43%) in r²SCAN+rVV10, 0.33 (29%) in optB88-vdW and 0.29 (25%) in RPBE. In rev-vdW-DF2, all of them were too strong. RPBE's error is mostly that of NH₃ and two alkanes, which it binds too weakly or not at all. In rev-vdW-DF2, 7 differences between them of over 0.2 eV (0.61 on average) were 25% off, and 100% had the right sign. So rev-vdW-DF2 missed our pass mark (0.2 eV and 25%, with differences under 50% off and 85% right in sign). Trends between faces are barely tested. No measured case had a halogen, a precursor or a large ligand, or was on Mo or a compound."], "this_network": {"fragments": 59, "steps": {"with a saddle": 81, "with no saddle on their lowest proposed path": 2, "with an estimated top": 2, "dropped, since a fragment of theirs falls apart by itself": 1}, "layers": 16}, "how_steps_are_given": "Each functional's list is the reaction energy and the barrier (electronic, in eV), and log10 of the rate constant per second at 200, 300 and 400 °C. All are for the bare face, and count from reactants that lie apart, so crowding changes them. A rate is the constant times each reactant's coverage, and a landing's is for one site at its dose's pressure. The bonds and the prefactor are rev-vdW-DF2's, and the prefactor goes with the electronic barrier at 300 °C. The lists of fastest steps rank only scissions, chosen transfers and desorption, and not additions or most other reverse steps, which may be faster.", "cycle": {"simulation": "rev-vdW-DF2's at 100 °C", "outcome": "unlimited growth, off the film's composition, with solid SiO2 favoured", "its last cycle's balance for each Ru atom, to two figures, without traces but with side reactions, which an endless supply of gas can make huge": "Ru(CO)5(g) + 0.14 SiCl4(g) + 0.28 H2(g) → 0.026 Ru4Si3(s) + 0.059 RuSi(s) + 0.83 Ru(s) + 5 CO(g) + 0.57 HCl(g)", "route": "One closed route along that cycle's net flows, for one unit of Ru. Others run beside it, so its net reaction needn't be the balance. On balance this route takes up no SiCl4 and H2.", "net": {"reaction": "Ru(CO)5(g) → Ru(s) + 5 CO(g)", "electronic energy, and free energy at 200, 300 and 400 °C with each gas at 1 bar, in eV": {"rev-vdW-DF2": [3.42, 0.5, -0.06, -0.6], "r²SCAN+rVV10": [3.63, 0.71, 0.15, -0.39], "optB88-vdW": [3.33, 0.4, -0.15, -0.7], "RPBE": [3.18, 0.25, -0.3, -0.85]}, "agreement": "The functionals disagree on the sign at 300 °C, where they differ by up to 0.45 eV, or 273% of its mean size.", "by_other_methods": {"about": "Enthalpy at 298 K, partly from measurement. The gases and the solid's free atoms are in each method, in Gaussians, with rev-vdW-DF2's vibrations. The atoms condense by their elements' measured enthalpies of sublimation (CRC Handbook, 2000), and a compound forms from its elements in rev-vdW-DF2. It has no spin–orbit coupling, whose lowering of a heavy atom would put deposition further downhill. No rate or simulation uses it. Against the tabulated enthalpies of 12 reductions of gaseous halides and oxides by H₂, the mean absolute error was 0.46 eV (20% of the mean size) in ωB97M-V, 0.55 (23%) in ωB97M(2) and 0.35 (15%) in CCSD(T). So ωB97M-V missed our pass mark (0.5 eV and 15%). On the 26 reactions by which the slabs' methods were checked, the mean absolute error was 0.72 eV (21% of the mean size) in ωB97M-V, 0.85 (25%) in ωB97M(2) and 0.32 (9.4%) in CCSD(T). On the 3 that burn ligands, the mean absolute error was 1.68 eV (2.7% of the mean size) in ωB97M-V, 1.68 (2.7%) in ωB97M(2) and 0.32 (2.1%) in CCSD(T) (on the 1 that gave a value). No scored case had Rh or Ir.", "enthalpy_at_25_°C_eV": {"CCSD(T)": 1.84, "ωB97M-V": 1.41, "ωB97M(2)": 2.31}}}, "doses": [{"dose": "Ru(CO)5", "sum": "Ru(CO)5(g) → Ru(s) + 5 CO(g)", "steps": [{"step": "Ru(CO)5(g) → Ru(CO)5*", "rev-vdW-DF2": [-2.03, 0.0, 3.7, 3.7, 3.6], "r²SCAN+rVV10": [-2.21, 0.0, 3.7, 3.7, 3.6], "optB88-vdW": [-2.01, 0.0, 3.7, 3.7, 3.6], "RPBE": [-0.44, 0.0, 2.6, 2.0, 1.6]}, {"step": "Ru(CO)5* → Ru(CO)3* + 2 CO*, with no saddle by assumption", "note": "Many starts of Ru(CO)5* fell apart as they relaxed on the learned potential PET-MAD, so the simulation lets it split and rejoin with no saddle, beside any path that has one. DFT didn't test that.", "reaction_energy_eV": {"rev-vdW-DF2": -2.04, "r²SCAN+rVV10": -2.18, "optB88-vdW": -1.95, "RPBE": -2.06}}, {"step": "Ru(CO)3* → Ru(CO)2* + CO*", "rev-vdW-DF2": [-0.2, 0.63, 5.8, 7.0, 7.9], "r²SCAN+rVV10": [-0.27, 0.64, 5.7, 6.9, 7.8], "optB88-vdW": [-0.19, 0.58, 6.4, 7.5, 8.3], "RPBE": [-0.26, 0.46, 7.6, 8.5, 9.2], "bonds_at_the_saddle": "Ru–C 2.52 Å", "log10_prefactor": 12.6}, {"step": "Ru(CO)2* → Ru(CO)* + CO*", "rev-vdW-DF2": [0.44, 0.69, 5.6, 6.9, 7.8], "r²SCAN+rVV10": [0.44, 0.71, 5.4, 6.7, 7.6], "optB88-vdW": [0.41, 0.7, 5.5, 6.8, 7.7], "RPBE": [0.29, 0.77, 4.8, 6.2, 7.2], "bonds_at_the_saddle": "Ru–C 2.29 Å", "log10_prefactor": 13.0}, {"step": "Ru(CO)* → Ru* + CO*", "rev-vdW-DF2": [0.25, 0.47, 7.4, 8.2, 8.8], "r²SCAN+rVV10": [0.13, 0.52, 6.9, 7.8, 8.5], "optB88-vdW": [0.26, 0.52, 6.9, 7.8, 8.5], "RPBE": [0.28, 0.7, 5.0, 6.3, 7.1], "bonds_at_the_saddle": "Ru–C 2.37 Å", "log10_prefactor": 12.4}, {"step": "CO* → CO(g)", "times": "5", "rev-vdW-DF2": [1.77, 1.77, -2.3, 0.8, 3.0], "r²SCAN+rVV10": [1.87, 1.87, -3.4, -0.1, 2.2], "optB88-vdW": [1.72, 1.72, -1.7, 1.3, 3.4], "RPBE": [1.4, 1.4, 1.7, 4.1, 5.7], "log10_prefactor": 16.4}, {"step": "Ru* → Ru(s)", "reaction_energy_eV": {"rev-vdW-DF2": -1.86, "r²SCAN+rVV10": -1.65, "optB88-vdW": -1.77, "RPBE": -1.63}}]}]}, "competing_reactions": {"fastest_steps_of_each_reactant_and_ligand": {"Ru(CO)5*": [{"step": "Ru(CO)5* → Ru(CO)3* + 2 CO*, with no saddle by assumption", "values": "as above"}, {"step": "Ru(CO)5* → Ru(CO)4* + CO*", "note": "In DFT further bonds parted beyond its top.", "rev-vdW-DF2": [-1.64, 0.22, 10.0, 10.4, 10.7], "r²SCAN+rVV10": [-1.78, 0.21, 10.1, 10.5, 10.8], "optB88-vdW": [-1.57, 0.24, 9.8, 10.3, 10.6], "RPBE": [-1.65, 0.26, 9.6, 10.1, 10.4], "bonds_at_the_saddle": "Ru–C 2.48 Å", "log10_prefactor": 12.3}, {"step": "Ru(CO)5* → Ru(CO)5(g)", "rev-vdW-DF2": [2.03, 2.03, -2.9, 0.8, 3.3], "r²SCAN+rVV10": [2.21, 2.21, -4.7, -0.8, 2.0], "optB88-vdW": [2.01, 2.01, -2.7, 0.9, 3.4], "RPBE": [0.44, 0.44, 13.0, 13.1, 13.1], "log10_prefactor": 18.6}], "SiCl4*": [{"step": "SiCl4* → SiCl4(g)", "rev-vdW-DF2": [0.42, 0.42, 11.8, 12.4, 12.8], "r²SCAN+rVV10": [0.52, 0.52, 10.7, 11.4, 11.9], "optB88-vdW": [0.51, 0.51, 10.8, 11.6, 12.1], "RPBE": [-0.4, 0.0, 13.0, 13.1, 13.1], "log10_prefactor": 16.0}, {"step": "SiCl4* → SiCl3* + Cl*", "note": "Its top is the highest of several saddles.", "rev-vdW-DF2": [-1.08, 0.64, 5.7, 6.9, 7.7], "r²SCAN+rVV10": [-1.01, 0.72, 4.8, 6.1, 7.1], "optB88-vdW": [-0.97, 0.72, 4.8, 6.1, 7.0], "RPBE": [-0.61, 1.11, 0.7, 2.7, 4.1], "bonds_at_the_saddle": "Si–Cl 2.15 Å", "log10_prefactor": 12.5}], "H2*": [{"step": "H2* → 2 H*", "rev-vdW-DF2": [-0.1, 0.09, 12.7, 12.8, 12.8], "r²SCAN+rVV10": [-0.07, 0.09, 12.7, 12.8, 12.8], "optB88-vdW": [-0.12, 0.12, 12.4, 12.5, 12.6], "RPBE": [-0.05, 0.1, 12.6, 12.7, 12.8], "bonds_at_the_saddle": "H–H 1.32 Å", "log10_prefactor": 13.6}, {"step": "H2* → H2(g)", "rev-vdW-DF2": [0.35, 0.35, 11.5, 12.1, 12.4], "r²SCAN+rVV10": [0.48, 0.48, 10.1, 10.9, 11.4], "optB88-vdW": [0.26, 0.26, 12.5, 12.8, 13.1], "RPBE": [0.13, 0.13, 13.0, 13.1, 13.1], "log10_prefactor": 15.1}], "CO*": [{"step": "CO* → CO(g)", "values": "as above"}, {"step": "CO* → C* + O*", "rev-vdW-DF2": [0.97, 2.82, -17.4, -12.3, -8.6], "r²SCAN+rVV10": [0.8, 2.87, -17.9, -12.6, -9.0], "optB88-vdW": [0.95, 2.78, -16.9, -11.9, -8.3], "RPBE": [1.68, 3.33, -22.9, -16.8, -12.5], "bonds_at_the_saddle": "C–O 1.84 Å", "log10_prefactor": 12.5}]}, "the_precursor_alone": {"about": "One dose and purge of the precursor on the clean face at 400 °C, in rev-vdW-DF2's simulation.", "gases_given_off_less_taken_up_per_nm2": {"CO(g)": 650000, "Ru(CO)5(g)": -130000}, "left_on_each_nm2": {}, "one_of_its_routes": "Ru(CO)5(g) → Ru(s) + 5 CO(g)", "steps": [{"step": "Ru(CO)5(g) → Ru(CO)5*", "values": "as above"}, {"step": "Ru(CO)5* → Ru(CO)3* + 2 CO*, with no saddle by assumption", "values": "as above"}, {"step": "Ru(CO)3* → Ru(CO)2* + CO*", "values": "as above"}, {"step": "Ru(CO)2* → Ru(CO)* + CO*", "values": "as above"}, {"step": "Ru(CO)* → Ru* + CO*", "values": "as above"}, {"step": "CO* → CO(g)", "times": "5", "values": "as above"}, {"step": "Ru* → Ru(s)", "values": "as above"}]}, "by_thermodynamics": {"about": "Each reactant's most favourable overall reaction by itself or with the film, whatever its rate, among the calculated solids and this network's gases, by rev-vdW-DF2's free energy at 300 °C.", "Ru(CO)5": {"reaction": "5/2 RuSi(s) + Ru(CO)5(g) → 5/2 SiO2(s) + 7/2 Ru(s) + 5 C(s)", "electronic energy, and free energy at 200, 300 and 400 °C with each gas at 1 bar, in eV": {"rev-vdW-DF2": [-12.07, -10.03, -9.64, -9.24], "r²SCAN+rVV10": [-13.09, -11.05, -10.66, -10.26], "optB88-vdW": [-12.93, -10.88, -10.49, -10.1], "RPBE": [-8.75, -6.7, -6.31, -5.91]}, "agreement": "The functionals agree on the sign at 300 °C, where they differ by up to 4.35 eV, or 47% of its mean size."}, "SiCl4": "none", "H2": "none"}, "decomposition_in_the_gas": {"method": "Single points in Gaussian bases in our DFT code, on PBE0-D3(BJ) structures, for the single steps that a search with the learned potential OrbMol-v2 found likeliest. Saddles have transition-state theory's rates, and bonds that break without one a ceiling, from rejoining at every collision. The rates are for 10 Pa of the vapour in 100 Pa of N2, and are forward ones alone, so less is lost where the products rejoin. Surfaces, chains and routes of several steps aren't counted, and can be far faster. Against 5 measured rates of silanes' and aluminium alkyls' eliminations at high pressure, the rates were off by a mean factor of 18.1 in ωB97M-V, 19.8 in PBE0-D3(BJ) and 86.0 in r²SCAN-D4. As free-energy barriers, in ωB97M-V, 8 differences between them of over 0.2 eV (0.68 on average) were 29% off, and 100% had the right sign. So ωB97M-V missed our pass mark (tenfold, with differences under 50% off and 85% right in sign). No transition metal's rate was checked, nor the slowing at low pressure. These rates aren't in the simulation.", "Ru(CO)5": {"fastest_at_400_°C": "Ru(CO)5 → Ru(CO)4 + CO", "log10 of a ceiling on the calculated channels' forward rate per second at 200, 300 and 400 °C": {"ωB97M-V": [3.6, 5.0, 5.8], "PBE0-D3(BJ)": [2.6, 4.4, 5.4], "r²SCAN-D4": [2.2, 4.2, 5.2], "ωB97M(2)": [2.8, 4.5, 5.4], "CCSD(T)": [3.7, 5.1, 5.8]}}, "SiCl4": {"fastest_at_400_°C": "SiCl4 → SiCl3 + Cl", "log10 of a ceiling on the calculated channels' forward rate per second at 200, 300 and 400 °C": {"ωB97M-V": [-33.7, -25.2, -19.3], "PBE0-D3(BJ)": [-31.8, -23.6, -18.0], "r²SCAN-D4": [-31.6, -23.5, -17.9], "ωB97M(2)": [-33.3, -24.9, -19.1], "CCSD(T)": [-32.7, -24.4, -18.6]}}, "H2": {"fastest_at_400_°C": "H2 → 2 H", "log10 of a ceiling on the calculated channels' forward rate per second at 200, 300 and 400 °C": {"ωB97M-V": [-39.8, -31.6, -25.8], "PBE0-D3(BJ)": [-38.0, -30.1, -24.5], "r²SCAN-D4": [-39.4, -31.3, -25.6], "ωB97M(2)": [-39.8, -31.6, -25.8], "CCSD(T)": [-40.2, -31.9, -26.1]}}}}, "simulated_growth": {"about": "Simulated every 25 °C. Growth is the metal's atoms a nm² in the last cycle, and counts from 0.15. It's unlimited, as in chemical vapour deposition, if it's over 30 or if a dose of the precursor by itself still deposits over a quarter as much after 200 to 1,900 s of it, on the shared steps, which lack any traps or routes that this cycle's add. That deposit may then still be changing, by tenfold or more. What one reactant deposits otherwise is named at about that share, and etching is a net loss of the metal. Such rates assume an endless supply of gas. Self-limited growth needn't be saturated, since the cycle may clear the residues that stop a reactant by itself. A window is where growth is self-limited, the metal's share of the deposit is within 9 at.% of the film's, the precursor doesn't go on depositing with its residues, and no foreign solid is named. One is named only if it's favoured at the end of every dose (in unlimited growth, of the precursor's), among the elements and the incomplete set of compounds, nearly all binary, that were calculated. The face also has to hold over one atom a nm² of each of its foreign elements, even if only in whole ligands, so a solid may be favoured within a window too. Of several, the one that gains most for each of its atoms is named, though another may be more stable. All four functionals put every checked deposition from a halide, a carbonyl or RuO4 too far uphill, by about half of its enthalpy's mean size, so a lack of growth, or etching, may be false even where they agree.", "doubt": "Any metal from the precursor by itself grows at this compound face's rates, though it would soon cover the face, so such growth may be false. The precursor's carbon has no sink in the model's main runs, so any that stays shuts the face, and limits the growth by assumption. A lack of deposition by the precursor alone, or a window's upper end, is therefore no sign that it's stable. In the other limit, if its carbon can also become graphite with no barrier, which may be too easy, the precursor alone first goes on depositing at 100 °C in rev-vdW-DF2. Only bare C atoms and chains become graphite, so any other fragments can jam the face, and delay that by over 100 K.", "rev-vdW-DF2": {"outcomes": {"50 to 75 °C": "no growth of RuSi", "100 °C": "unlimited growth, off the film's composition, with solid SiO2 favoured", "125 to 250 °C": "unlimited growth, off the film's composition, with solid C favoured", "275 to 300 °C": "unlimited growth, off the film's composition", "325 to 550 °C": "unlimited growth, off the film's composition, with solid C favoured", "575 to 650 °C": "unlimited growth, off the film's composition"}, "°C": [100, 150, 200, 250, 300, 350, 400], "Ru in a cycle": [1.5, 19, 260, 2800, 22000, 110000, 130000], "Si in a cycle": [0.22, 1.0, 1.1, 1.1, 1.1, 1.1, 1.0], "Ru from the precursor alone, with no sink for its carbon": [0.74, 19, 260, 2800, 22000, 110000, 130000], "Ru from the precursor alone, if its residues can form solids, and its carbon graphite, with no barrier": [0.74, 19, 260, 2800, 22000, 110000, 130000], "C left in broken ligands by its first dose": [0, 0, 0, 0, 0, 0, 0], "at_75_°C_where_the_cycles_give_no_growth": {"left_on_each_nm2": {"Ru(CO)2*": 2.1, "SiCl3*": 1.6, "Ru(CO)3*": 1.1, "CO*": 0.2}, "most_limiting_step": "CO* → CO(g), in the dose and purge of Ru(CO)5. Its barrier on the bare face is 1.77 eV. Made ten times faster both ways, it raises the growth a few cycles later from 0.13 to 0.55, the most of 10 tried that pile up no residue. Over the last 20 of 200 more cycles the mean growth is 0.55 with that haste, and 0.13 without."}}, "r²SCAN+rVV10": {"outcomes": {"50 °C": "no growth of RuSi", "75 °C": "no growth of RuSi, with solid SiO2 favoured", "100 to 275 °C": "unlimited growth, off the film's composition, with solid C favoured", "300 to 325 °C": "unlimited growth, off the film's composition", "350 to 600 °C": "unlimited growth, off the film's composition, with solid C favoured", "625 to 650 °C": "unlimited growth, off the film's composition"}, "°C": [100, 150, 200, 250, 300, 350, 400], "Ru in a cycle": [0.35, 6.9, 78, 860, 7100, 43000, 130000], "Si in a cycle": [0.032, 0.67, 1.4, 1.2, 1.1, 1.1, 1.1], "Ru from the precursor alone, with no sink for its carbon": [0.13, 5.1, 78, 860, 7100, 43000, 130000], "Ru from the precursor alone, if its residues can form solids, and its carbon graphite, with no barrier": [0.13, 5.1, 78, 860, 7100, 43000, 130000], "C left in broken ligands by its first dose": [0, 0, 0, 0, 0, 0, 0], "at_75_°C_where_the_cycles_give_no_growth": {"left_on_each_nm2": {"Ru(CO)2*": 3.2, "SiCl3*": 3.0, "Ru(CO)3*": 0.23, "SiCl2*": 0.097}, "most_limiting_step": "CO* → CO(g), in the dose and purge of Ru(CO)5. Its barrier on the bare face is 1.87 eV. Made ten times faster both ways, it raises the growth a few cycles later from 0.025 to 0.077, the most of 10 tried that pile up no residue. Over the last 20 of 200 more cycles the mean growth is 0.077 with that haste, and 0.025 without."}}, "optB88-vdW": {"outcomes": {"50 °C": "no growth of RuSi", "75 to 100 °C": "unlimited growth, off the film's composition, with solid SiO2 favoured", "125 to 225 °C": "unlimited growth, off the film's composition, with solid C favoured", "250 to 300 °C": "unlimited growth, off the film's composition", "325 to 525 °C": "unlimited growth, off the film's composition, with solid C favoured", "550 to 650 °C": "unlimited growth, off the film's composition"}, "°C": [100, 150, 200, 250, 300, 350, 400], "Ru in a cycle": [1.8, 28, 390, 4200, 31000, 130000, 130000], "Si in a cycle": [0.053, 0.97, 1.3, 1.5, 1.7, 1.8, 1.3], "Ru from the precursor alone, with no sink for its carbon": [1.0, 28, 390, 4200, 31000, 130000, 130000], "Ru from the precursor alone, if its residues can form solids, and its carbon graphite, with no barrier": [1.0, 28, 390, 4200, 31000, 130000, 130000], "C left in broken ligands by its first dose": [0, 0, 0, 0, 0, 0, 0], "at_50_°C_where_the_cycles_give_no_growth": {"left_on_each_nm2": {"Ru(CO)2*": 2.8, "SiCl3*": 2.4, "Ru(CO)3*": 0.61, "Cl*": 0.089}, "most_limiting_step": "CO* → CO(g), in the dose and purge of Ru(CO)5. Its barrier on the bare face is 1.72 eV. Made ten times faster both ways, it raises the growth a few cycles later from 0.017 to 0.048, the most of 8 tried that pile up no residue. Over the last 20 of 200 more cycles the mean growth is 0.048 with that haste, and 0.017 without."}}, "RPBE": {"outcomes": {"50 °C": "no growth of RuSi", "75 to 650 °C": "unlimited growth, off the film's composition"}, "°C": [100, 150, 200, 250, 300, 350, 400], "Ru in a cycle": [3.8, 29, 170, 610, 1300, 840, 560], "Si in a cycle": [0, 0, 0, 0, 0, 0, 0], "Ru from the precursor alone, with no sink for its carbon": [2.3, 29, 170, 610, 1300, 840, 560], "Ru from the precursor alone, if its residues can form solids, and its carbon graphite, with no barrier": [2.3, 29, 170, 610, 1300, 840, 560], "C left in broken ligands by its first dose": [0, 0, 0, 0, 0, 0, 0], "at_50_°C_where_the_cycles_give_no_growth": {"left_on_each_nm2": {"Ru(CO)2*": 3.4, "CO*": 0.11}, "most_limiting_step": "Ru(CO)* → Ru* + CO*, in the dose and purge of SiCl4. Its barrier on the bare face is 0.70 eV. Made ten times faster both ways, it raises the growth a few cycles later from 0.12 to 0.29, the most of 6 tried that pile up no residue. Over the last 20 of 200 more cycles the mean growth is 0.29 with that haste, and 0.12 without. It makes a bare adatom, which real growth may not need."}}, "rev-vdW-DF2, if every adsorbate crowds every other": {"50 to 75 °C": "no growth of RuSi", "100 to 125 °C": "unlimited growth, off the film's composition, with solid SiO2 favoured", "150 to 225 °C": "unlimited growth, off the film's composition, with solid C favoured", "250 to 300 °C": "unlimited growth, off the film's composition", "325 to 550 °C": "unlimited growth, off the film's composition, with solid C favoured", "575 to 650 °C": "unlimited growth, off the film's composition"}, "rev-vdW-DF2, if a metal atom can join or leave the film with one halogen, as at a kink": {"50 to 75 °C": "no growth of RuSi", "100 °C": "unlimited growth, off the film's composition, with solid SiO2 favoured", "125 to 250 °C": "unlimited growth, off the film's composition, with solid C favoured", "275 to 300 °C": "unlimited growth, off the film's composition", "325 to 550 °C": "unlimited growth, off the film's composition, with solid C favoured", "575 to 650 °C": "unlimited growth, off the film's composition"}}, "one_simulated_cycle": {"about": "Cycle 100 of rev-vdW-DF2's simulation at 100 °C, on each nm². Only the largest amounts are given.", "doses": [{"dose": "Ru(CO)5", "gases_given_off_less_taken_up": {"CO(g)": 7.6, "Ru(CO)5(g)": -1.5}, "left_after_its_purge": {"Ru(CO)2*": 2.3, "CO*": 0.85, "SiCl3*": 0.79, "Ru(CO)3*": 0.6, "Cl*": 0.33}, "change_in_solids": {"Ru(s)": 0.69, "RuSi(s)": -0.023}}, {"dose": "SiCl4", "gases_given_off_less_taken_up": {"SiCl4(g)": -0.22, "CO(g)": 0.025}, "left_after_its_purge": {"CO*": 1.7, "Ru(CO)2*": 1.6, "SiCl3*": 0.99, "Ru(CO)3*": 0.81, "Cl*": 0.6}, "change_in_solids": {"Ru(s)": 0.53}}, {"dose": "H2", "gases_given_off_less_taken_up": {"HCl(g)": 0.88, "H2(g)": -0.44, "CO(g)": 0.039}, "left_after_its_purge": {"CO*": 2.1, "Ru(CO)2*": 1.2, "Ru(CO)3*": 0.86, "SiCl3*": 0.8, "Cl*": 0.29}, "change_in_solids": {"RuSi(s)": 0.1, "Ru(s)": 0.046, "Ru4Si3(s)": 0.027}}]}, "simulated_window_up_to_400_°C": {"rev-vdW-DF2": "none", "r²SCAN+rVV10": "none", "optB88-vdW": "none", "RPBE": "none", "agreement": "No functional has one.", "rev-vdW-DF2, if every adsorbate crowds every other": "none", "rev-vdW-DF2, if a metal atom can join or leave the film with one halogen, as at a kink": "none"}}